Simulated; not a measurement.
{"formula": "MgCdTe2", "space_group": "Cm", "property": "point defect", "of": {"defect": "N on Te's site", "site": ["Te", "2a", 0.814, 0, 0.9322]}, "method": {"name": "HSE06 supercell at one k-point, with the atoms held where r²SCAN+rVV10 left them after a search in PBEsol, and corrected for its size", "program": "VASP 6.6.1, with our DFT code for the band gap and the permittivities, and pydefect 0.10.1 for the correction", "known_error": "Only two deep acceptors' levels were checked, which were 0.06 and 0.13 eV deeper than measured; it binds localised holes less deeply than our study in r²SCAN, by up to 2 eV in the widest gaps."}, "notes": ["Charges from +1 to −1 were calculated, in a supercell of 48 atoms whose images lie 12.1 Å apart. There, at one mean-value k-point, away from Γ, VASP relaxed twelve defect structures with PBEsol, and then, with r²SCAN+rVV10, the best at each charge that the defect held. A relaxation stops, often at its first step in the second functional, once it is predicted to gain under 4 meV more in the first or 8 meV in the second, and that gain is counted. One that runs out of steps may have up to 50 meV left. The size correction (after Kumagai and Oba) uses a static permittivity of 8.6 to 8.7 by axis. Of three sites it is on the one that is lowest at a charge of −1, by 0.33 and 0.70 eV in PBEsol. Its other charges were started only there, and on another site its levels may differ. Of the four sites that Te has, only three were calculated.", "Only the nearest neighbours are listed, so longer bonds may be left out.", "The remaining notes are on the crystal's structure and ground state.", "The gap in r²SCAN+rVV10 is typically 20 to 30% too narrow, by our tests.", "With spin–orbit coupling a gap in r²SCAN+rVV10 is usually too narrow, so it needn't be nearer the real one than the gap without."], "caution": "Some of these results are doubtful; see the notes after them.", "values": {"host_band_gap_eV": 2.39, "stable_charges": [1, -1], "further_charges_may_be_stable": true, "transition_levels": [{"charges": "+1/-1", "above_valence_band_eV": 0.25, "below_conduction_band_eV": 2.14}]}, "structure": {"cell": {"a": 15.197, "b": 4.586, "c": 7.92, "beta": 100.07}, "sites": [["Mg", "2a", 0, 0, 0], ["Mg", "2a", 0.2507, 0, 0.7508], ["Cd", "2a", 0.5011, 0, 0.5003], ["Cd", "2a", 0.7504, 0, 0.2471], ["Te", "2a", 0.065, 0, 0.6922], ["Te", "2a", 0.3123, 0, 0.4398], ["Te", "2a", 0.5613, 0, 0.1826], ["Te", "2a", 0.814, 0, 0.9322]], "relaxed_in": "r²SCAN+rVV10", "starting_structure": "a calculated one from the Alexandria database"}, "ground_state": {"method": "r²SCAN+rVV10", "program": "our DFT code", "energy_above_hull_meV_per_atom": 2, "magnetic_order": "none"}, "notes_on_the_results": {"notes": ["VASP then ran HSE06 on three of the defect's structures and on the perfect cell, with the atoms held. Those are the states that were stable in r²SCAN or might become so, and the hybrid hasn't tested any other charge. The valence-band top is the perfect cell's highest level, moved by r²SCAN's step from its k-point to the true top, and the gap of 2.4 eV is HSE06's by our DFT code. These values leave out spin–orbit coupling, which narrows the ground state's gap by 0.25 eV.", "As the Fermi level rises through the gap, the defect's charge goes from +1 to −1. (+1/−1) lies 0.25 eV above the valence-band top and 2.14 eV below the conduction-band bottom. It takes more than one electron at once (negative U), and there the charge 0 lies 0.15 eV higher by a hydrogen-like estimate.", "Counting from the valence-band top, the study from r²SCAN+rVV10's energies, in the same gap, has (0/−1) at 0.19 eV. That study's energy at a charge of 0 isn't plain r²SCAN's, whose self-interaction tends to spread a carrier. The trapped hole's energy is taken from its orbital, as calculated in the same structure without that carrier.", "At a charge of −1, it has 3 Mg at 2.04 Å and 1 Cd at 2.22 Å, where Te had 3 Mg at 2.79 Å and 1 Cd at 2.83 Å, and 3 Mg atoms have moved 0.7 Å towards the defect's site. At a charge of +1, it has 3 Mg at 2.07 to 2.10 Å and 1 Te at 2.17 Å, where Te had 3 Mg at 2.79 Å and 1 Cd at 2.83 Å (of which 1 Cd is now 4.90 Å away), and lies 1.3 Å off the site, and one Te atom has moved 1.2 Å towards the defect's site.", "No starting structure put a second hole into the first one's distortion, so a state with two may lie lower than any here, which would deepen its level or add one.", "A charge of 0 came out stable in r²SCAN, and here its energy is only an estimate, so the level that skips it may be false."]}, "run_times": {"this_property": ["Our DFT code, r²SCAN single point, 2 runs (8 atoms): 9 s (36 k-points) and 25 s (128 k-points) on 4 vCPUs.", "Our DFT code, r²SCAN single point with band energies (8 atoms, 36 k-points, bands at 100 k-points): 13 s on 16 vCPUs (AMD EPYC).", "Our DFT code, r²SCAN single point with band energies, 4 runs (8 atoms): from 8 s (36 k-points, bands at 10 k-points) to 24 s (80 k-points, bands at 4 k-points) on 4 vCPUs (AMD EPYC), summing to 51 s.", "Our DFT code, HSE06 single point with band energies (8 atoms, 36 k-points, bands at 1 k-point): 64 s on 16 vCPUs (AMD EPYC).", "Our DFT code, r²SCAN DFPT Γ-point phonons, permittivity and Born charges with their ground state (8 atoms, 72 k-points, further k-points of its own for the field's response): 1.8 min on 16 vCPUs (AMD EPYC).", "pydefect, finite-size charge corrections, 16 runs: 2 to 3 s each on 4 vCPUs (AMD EPYC), summing to 38 s.", "Its runs, timed or not, include those on the perfect crystal, and the semilocal search for the defect's structures."]}}